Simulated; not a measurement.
{"title": "A matched pair for the selective deposition of HfO₂: HfI₄, with no inhibitor, on oxidised TiN and on SiO₂", "precursor": "HfI₄ [hafnium tetraiodide]", "series": ["Selective deposition: HfI₄ [hafnium tetraiodide], with no inhibitor, on two surfaces. The first is each member in turn, and the second is amorphous SiO₂ with 4.1 OH per nm²", "Selective deposition: each precursor, with no inhibitor, on two surfaces. The first is TiN(111), with a full layer of O in the places of the next N, and H on one O in three, and the second is amorphous SiO₂ with 4.1 OH per nm²"], "method": "Plane-wave PAW DFT, on periodic slabs. Learned potentials quenched any glass and proposed the poses and paths, and r²SCAN+rVV10 refined the lowest, so it gives the structures, bond lengths and charges. The other functionals' energies are single points on those structures, with hybrids only where the slab has a gap. A lower pose or path may exist, and only a few sorts of first reaction were searched.", "known_errors": "Such calculations failed our test of whether they predict a measured selectivity. A kinetic rule, which we fixed beforehand, turned their energies into a call of growth on one surface, on the other, or with no selectivity. It was right for 22 of 50 published cases (44%), where always saying “no selectivity” is right for 25. Of the 25 selective cases it got 6 and had 3 backwards, and it called 9 of the other 25 selective. Where all the functionals agreed it was right for 19 of 38. On 24 further cases it got 11, as does that same guess. This tests the slabs, the energies and that rule together, and says nothing of any one energy's accuracy. The simpler comparisons of rates that are given here weren't tested themselves, and neither they nor the methods' agreement should be read as a forecast of whether or where a film grows. Each surface is one small, ideal patch, which is taken to stay as it is. A rate is that of the most reactive site that was found, however scarce, so a face with few such sites can seem as reactive as one with many. Steps, grain boundaries, dirt, later reactions, the precursor's decomposition in the gas and the growth of nuclei are left out, so a ratio of first steps' rates isn't a film's selectivity. This method's transition states missed our check against measurements: r²SCAN+rVV10 put 18 of 19, mostly of small molecules on silicon and metals, lower against the gas than experiments do, and was off by 0.38 eV on average (76% of their mean size, or 3.7 decades in a rate at 250 °C), and rev-vdW-DF2 by 0.30 eV (59%). A second check judged r²SCAN+rVV10's mean errors by pass marks that we fixed beforehand. Its measurements are mostly of small molecules, and its desorptions mostly of weakly bound ones, near 200 K. The 55 free-energy barriers to desorption from metals were 22% off, mostly too high, which passes, but is no better than guessing one value for all (rev-vdW-DF2 was 30% off, mostly too low, and misses). Without Au and Ag r²SCAN+rVV10's error is 32%, which would miss. The 31 on bare oxides and graphite were 18% off, which passes (rev-vdW-DF2 was 29% off, and misses). The 20 prefactors of desorption were 1.5 decades off, mostly too high, which only just passes, but is no better than guessing one value for all. The 16 free-energy barriers to a first reaction on metals were 26% off, mostly too low, which misses (rev-vdW-DF2 was 26% off, mostly too low, and misses). The 14 free-energy barriers to a layer's decomposition on metals were 51% off, mostly too high, which misses, and is no better than guessing one value for all (rev-vdW-DF2 was 50% off, and misses). The worst was four times too high, in a perfect layer that left its fragments no free site, and 3 more layers gave no value. The 10 chances that a precursor reacts at a collision were 4.2 decades off, too high in 8, which misses, and is no better than guessing one value for all (rev-vdW-DF2 was 4.0 decades off, too high in 8, and misses). About half of those references are our estimates from the dose that saturates a face, whereas the calculation is for its best site. The 12 chances that H₂ or CH₄ reacts at a collision with a metal were 1.6 decades off, too high in 12, which passes (rev-vdW-DF2 was 1.0 decades off, too high in 10, and passes). The 43 full layers' densities were 27% off, which misses. On metals the outcome was right for 42 of 43 molecules that react on heating, and 18 of 27 that leave whole, which misses. Another 5 of its slowest cases hadn't ended. No rate was checked for a precursor of Mo, Ru or Hf, on a native oxide, or for any precursor on a layer. Our oxidised TiN ends in a closed, ordered layer, in which each O is bonded to three Ti, with no terminal OH or open Ti. In r²SCAN+rVV10 at 250 °C, eight inhibitors reacted 3 to 26 decades more slowly on it than on our amorphous TiO₂, so a real, disordered oxide on TiN may be far more reactive. The SiO₂ slab isn't in its lowest form. The values here count from the slab as it was prepared, unless they say otherwise.", "definitions": "Energies are electronic ones, in eV, with no zero-point term. A binding energy, a top and a reaction energy count from the surface and the molecule apart, and are negative where they lie lower. A reaction's top is its highest saddle, or what stands in for one, and its products may lie higher still. Its barrier is that top above the whole molecule's bound state, as it's given. No barrier was searched between that state and the gas or a path's start, so the desorption barrier is taken as the binding's size. A reaction's values are those of the site where its path was followed, and its product may lie lower at another. A table of the fastest reaction's rates takes each method's own fastest at each temperature. A star marks what is bound to the surface, and ·H a molecule or ligand that has taken up a hydrogen.", "rates": {"about": "Rates are by transition-state theory, from each named method's energies on r²SCAN+rVV10's structures, with a value for each temperature. The spread is the range of the methods' logarithms. rev-vdW-DF2 and optB88-vdW are close kin, so their agreement shows little. Gases are ideal, with their translation, rigid rotation, symmetry number and spin. Calculated vibrations are r²SCAN+rVV10's harmonic ones, of the whole molecule and of the surface's light atoms that it engages. A small imaginary one counts as real, and any under 50 cm⁻¹ is raised to that. Every site is taken to cover 0.2 nm², to match the calculated one, to ignore its neighbours and to trap each molecule that strikes it while it's empty. Desorption follows from that by detailed balance. “At once” marks a constant over kT/h, about 10¹³ s⁻¹, where this theory fails and no spread is given. A reaction's rate is how fast an unreacted site is converted for good, if that were its only reaction. A product can fall back until its by-product leaves, or until a further step uses it up, which is assumed to take a second. Only the time that a site spends unreacted is counted, so a rate can exceed that step's. The rate includes the wait for a molecule, so it can't exceed the collisions, and methods that all reach that limit may still differ on the barrier. Tunnelling, other conformers and a weakly bound molecule's free gliding are left out, so the spread isn't the whole error. These are single steps on an ideal face, and not rates of growth.", "celsius": [150, 250, 350], "pressures_Pa": {"precursor": 10}}, "surfaces": {"oxidised TiN": {"is": "TiN(111), with a full layer of O in the places of the next N, and H on one O in three", "note": "The full, ordered layer is an idealised ending.", "work_function_eV": {"r²SCAN+rVV10": 3.53}}, "SiO₂": {"is": "amorphous SiO₂ with 4.1 OH per nm²", "note": "This is one patch of 1.5 nm² of one glass, whose sites differ from each other and from other patches'. It has strained small rings, and hollows about 5 Å deep.", "its_form_here": "These are the values of another form of the surface, 0.02 eV below the prepared one in r²SCAN+rVV10, to which it relaxed once a molecule was taken off.", "slab's_band_edges_from_the_vacuum_eV": {"r²SCAN+rVV10": {"highest_filled": -7.92, "lowest_empty": -1.74}, "HSE06-D3(BJ)": {"highest_filled": -8.86, "lowest_empty": -1.55}}}}, "precursor_on_the_clean_surfaces": {"oxidised TiN": {"cell": "0.93 nm², 112 atoms before the gas, 3×3 k-points and 540 eV", "whole_molecule": {"held_by": "1 bond between its Hf and the face's O and 3 hydrogen bonds between its I and the face's H", "shortest_distances_Å": {"its Hf to the face's O": 2.02, "its I to the face's H": 2.29}, "its_most_stretched_bond": "Hf–I, by 6%", "bader_charge_of_the_bound_molecule_e": 0.09, "binding_energy_eV": {"r²SCAN+rVV10": -1.43, "rev-vdW-DF2": -1.23, "optB88-vdW": -1.47, "spread": "0.24 eV (17%)"}, "vibrations": "calculated", "desorption": {"log10_prefactor_per_second_at_250_C": 18.1, "log10_rate_constant_per_second": {"r²SCAN+rVV10": [2.3, 5.3, 7.4], "rev-vdW-DF2": [4.7, 7.3, 9.0], "optB88-vdW": [1.8, 4.9, 7.0], "spread": [2.9, 2.4, 2.0]}}}, "fastest_reaction_by_r²SCAN+rVV10_at_250_C": {"equation": "O–H* + HfI₄ → O–HfI₃* + HI", "sort": "exchange of its I with the face's O–H", "lengths_at_its_top_Å": {"O–H, parting": 1.09, "H–I, forming": 2.03, "Hf–O, forming": 2.19}, "barrier_eV": {"r²SCAN+rVV10": 0.69, "rev-vdW-DF2": 0.63, "optB88-vdW": 0.64, "spread": "0.06 eV (9%)"}, "top_eV": {"r²SCAN+rVV10": -0.74, "rev-vdW-DF2": -0.61, "optB88-vdW": -0.84, "spread": "0.23 eV (31%)"}, "reaction_energy_with_the_by_product_in_the_gas_eV": {"r²SCAN+rVV10": -0.7, "rev-vdW-DF2": -0.59, "optB88-vdW": -0.77, "spread": "0.18 eV (26%)"}, "the_same_with_the_product_settled_to_a_lower_form_which_the_rates_do_not_use_eV": {"r²SCAN+rVV10": -1.36, "rev-vdW-DF2": -1.21, "optB88-vdW": -1.39, "spread": "0.18 eV (13%)"}, "vibrations": "calculated", "log10_prefactor_per_second_at_250_C": 12.2}, "log10_rate_of_the_fastest_reaction_per_site_per_second": {"r²SCAN+rVV10": [4.0, 3.9, 3.7], "rev-vdW-DF2": [4.0, 3.6, 2.9], "optB88-vdW": [4.0, 3.9, 3.9], "spread": [0.0, 0.3, 1.0]}}, "SiO₂": {"cell": "1.45 nm², 101 atoms before the gas, 1×1 k-points and 540 eV", "whole_molecule": {"held_by": "2 bonds between its Hf and the face's O and 1 hydrogen bond between its I and the face's H", "shortest_distances_Å": {"its Hf to the face's O": 2.27, "its I to the face's H": 2.64}, "its_most_stretched_bond": "Hf–I, by 6%", "bader_charge_of_the_bound_molecule_e": -0.02, "binding_energy_eV": {"r²SCAN+rVV10": -1.35, "rev-vdW-DF2": -1.09, "optB88-vdW": -1.35, "HSE06-D3(BJ)": -1.64, "ωB97M-V": -1.52, "spread": "0.55 eV (41%)"}, "vibrations": "calculated", "desorption": {"log10_prefactor_per_second_at_250_C": 18.6, "log10_rate_constant_per_second": {"r²SCAN+rVV10": [3.4, 6.3, 8.3], "rev-vdW-DF2": [6.5, 8.8, 10.4], "optB88-vdW": [3.4, 6.3, 8.3], "HSE06-D3(BJ)": [0.0, 3.5, 5.9], "ωB97M-V": [1.4, 4.7, 6.9], "spread": [6.5, 5.3, 4.5]}}}, "fastest_reaction_by_r²SCAN+rVV10_at_250_C": {"equation": "O–H* + HfI₄ → O–HfI₃* + HI", "sort": "exchange of its I with the face's O–H", "lengths_at_its_top_Å": {"O–H, parting": 1.35, "H–I, forming": 1.8, "Hf–O, forming": 2.02}, "barrier_eV": {"r²SCAN+rVV10": 0.54, "rev-vdW-DF2": 0.51, "optB88-vdW": 0.49, "HSE06-D3(BJ)": 0.7, "ωB97M-V": 0.7, "spread": "0.21 eV (39%)"}, "top_eV": {"r²SCAN+rVV10": -0.81, "rev-vdW-DF2": -0.58, "optB88-vdW": -0.86, "HSE06-D3(BJ)": -0.94, "ωB97M-V": -0.83, "spread": "0.36 eV (44%)"}, "reaction_energy_with_the_by_product_in_the_gas_eV": {"r²SCAN+rVV10": -0.58, "rev-vdW-DF2": -0.41, "optB88-vdW": -0.64, "HSE06-D3(BJ)": -0.67, "ωB97M-V": -0.8, "spread": "0.39 eV (67%)"}, "the_same_with_the_product_settled_to_a_lower_form_which_the_rates_do_not_use_eV": {"r²SCAN+rVV10": -0.7, "rev-vdW-DF2": -0.58, "optB88-vdW": -0.75, "HSE06-D3(BJ)": -0.79, "ωB97M-V": -0.87, "spread": "0.29 eV (41%)"}, "vibrations": "calculated", "log10_prefactor_per_second_at_250_C": 13.8}, "log10_rate_of_the_fastest_reaction_per_site_per_second": {"r²SCAN+rVV10": [4.0, 3.9, 3.9], "rev-vdW-DF2": [4.0, 3.9, 3.7], "optB88-vdW": [4.0, 3.9, 3.9], "HSE06-D3(BJ)": [4.0, 3.9, 3.9], "ωB97M-V": [4.0, 3.9, 3.9], "spread": [0.0, 0.0, 0.2]}}}, "comparison": {"about": "These are calculated steps on ideal slabs, and no forecast of whether or where a film grows, even where the methods agree. A rule that we built on such steps called 22 of 50 published cases of selective deposition rightly (44%), where always saying “no selectivity” gets 25. What follows comes from the same states as the rates above. The precursor's uptake is how often an empty site gains it for at least a second. Where the bound molecule stays that long, every collision is assumed to count, less any that a calculated saddle before that state turns back. Otherwise it's the collisions times the chance of its likeliest reaction that leaves its central atom there. It has a range where a product can fall back or carry that atom off, or where the whole molecule, if it ignored its neighbours, would fill most sites but leaves within a second, as the further step that uses that state up takes a second or no time. Where r²SCAN+rVV10 has a by-product leave within that second, its calculated exit is the further step, and gives no range.", "log10_of_the_precursor's_uptake_on_oxidised TiN_over_that_on_SiO₂": {"r²SCAN+rVV10": [0.0, 0.0, -0.2], "rev-vdW-DF2": [0.0, -0.3, -0.8], "optB88-vdW": [0.0, 0.0, 0.0], "spread": [0.0, 0.3, 0.8]}, "at_250_C": "By r²SCAN+rVV10, on oxidised TiN the precursor is taken up by reacting (O–H* + HfI₄ → O–HfI₃* + HI), at about 10^4 s⁻¹. On SiO₂ the precursor is taken up by reacting (O–H* + HfI₄ → O–HfI₃* + HI), at about 10^4 s⁻¹. Its calculated uptake is within tenfold on the two by all 3 methods. It's over 1 s⁻¹ on both by all 3 methods."}, "run_times": {"about": "Measured hours of all the calculations that this pair draws on, most of which other records share. A card is a GPU.", "programs": ["dft", "dft", "PET-MAD-S 1.6.0", "simple-dftd3 1.7"], "r²SCAN+rVV10": {"core_hours": 258.42}, "rev-vdW-DF2": {"core_hours": 16.96}, "optB88-vdW": {"core_hours": 13.94}, "HSE06-D3(BJ)": {"core_hours": 0.84, "card_hours": 0.03}, "ωB97M-V": {"core_hours": 6.67, "card_hours": 0.06}, "searches, and other runs": {"core_hours": 57.28, "card_hours": 0.03}}}